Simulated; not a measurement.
{"formula": "Sr3Al2", "space_group": "Cmmm", "property": "magnetic moments under pressure", "method": {"name": "r²SCAN, from cells of slightly less and more volume with the shape and atoms relaxed, at 0 K", "program": "dft", "known_error": "In our tests of r²SCAN on three strongly magnetic metals, the net moment's fall with pressure was within 12% of the measured one in two of them, but three times too small in YFe₂, and in 29 crystals whose d ln m/d ln V was 1 or more, another meta-GGA found no magnetic order in half, and typically differed by a factor of two in the rest."}, "caution": "The crystal's structure or ground state is in some doubt; see the notes after the results.", "structure": {"cell": {"a": 4.568, "b": 16.883, "c": 4.984}, "sites": [["Sr", "2a", 0, 0, 0], ["Sr", "4j", 0, 0.3482, 0.5], ["Al", "4i", 0, 0.2094, 0]], "relaxed_in": "r²SCAN", "starting_structure": "a calculated one from the Alexandria database"}, "values": {"log_moment_slope_with_log_volume": -1.34, "hydrostatic_bulk_modulus_GPa": 22.9}, "ground_state": {"method": "r²SCAN", "program": "dft", "energy_above_hull_meV_per_atom": 46, "magnetic_order": "ferromagnetic", "kind_of_order_is_decided_in_this_method": false}, "notes_on_the_results": {"notes": ["With 2% less and more volume (steps of 0.02 in ln V), and the shape and atoms relaxed, in the same magnetic order, the pressure changes by +0.47 and −0.44 GPa, which is a bulk modulus of 22.9 GPa. Each 1% of volume changes a by 0.22%, b by 0.43% and c by 0.35%.", "The integral of the spin density's size, which is 0.18 μB per atom, changes by +2.83% when squeezed and by −2.53% when stretched, so d ln m/d ln V is −1.34. The net moment changes by +0.032 and −0.034 μB per formula unit.", "The remaining notes are on the crystal's structure and ground state.", "Learned potentials relaxed some other structures of this formula and put them higher, and DFT didn't calculate them, so one may still be lower.", "The magnetic order is undecided, since a rougher run with opposed spins, which are slight within the atomic spheres, ended near or below parallel spins and wasn't followed up. DFT often gives a metal weak moments that the real one lacks, so this one's may not be real."]}, "run_times": {"this_property": ["r²SCAN relaxation in a fixed cell, 8 runs (5 atoms, 450 k-points, spin-polarised): from 11 s (1 step) to 46 s (3 steps) on 16 vCPUs, summing to 3.5 min."]}}